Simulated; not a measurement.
{"formula": "HfNiPd2", "space_group": "P4/mmm", "property": "orbital make-up of the electronic states", "method": {"name": "r²SCAN, with Löwdin's projections of the states", "program": "our DFT code", "known_error": "In our tests on 61 crystals, our DFT code and VASP agreed within 0.05 eV on a centre and 1 point on a share nine times in ten, but another choice of orbitals often changes a share by 10 to 60% of itself, and typically moves a centre by 0.1 eV, or by 0.3 for an early metal's d and 0.7 for a metal's p."}, "notes": ["Our DFT code projects the states on free atoms' orbitals, made orthogonal by Löwdin's method, and our own script averages over energy, so counts and shares are approximate.", "A shell's centre is the mean energy of the middle 80% of its filled states, over all its element's atoms, and its marks are the means around their 10% and 90% points. Its count includes its share of the bonds, so a formally empty shell has one too.", "Energies are from the Fermi level, and states are counted down to −12 eV, or −17 for Hf 5d. A shell may have gaps between its marks, so its centre is a mean and needn't be a level. Weight in a distant band can pull a mark far out, and the centre too.", "Densities of states are of both spins, and are converged to about 5%, except beside narrow peaks and in dips. Those at the Fermi level are averaged over about 0.1 eV, so beside a steep edge they take in its tail.", "These states are calculated without spin–orbit coupling, which would split Hf 5d."], "caution": "Some of these results are doubtful; see the notes after them.", "values": {"filled_shells": {"Hf 5d": {"electrons_per_atom": 2.9, "centre_eV": -4.13, "lower_mark_eV": -6.3, "upper_mark_eV": -1.8}, "Ni 3d": {"electrons_per_atom": 8.9, "centre_eV": -2.38, "lower_mark_eV": -4.1, "upper_mark_eV": -1.6}, "Pd 4d": {"electrons_per_atom": 9.2, "centre_eV": -4.55, "lower_mark_eV": -6.1, "upper_mark_eV": -2.5}}, "states_at_the_fermi_level_per_eV_per_atom": 0.13, "mean_states_per_eV_per_atom_in_ranges_from_the_fermi_level": {"−1.5 to 0 eV": 0.24, "−0.3 to 0 eV": 0.073, "0 to 0.3 eV": 0.45, "0 to 1.5 eV": 1.1}, "shares_at_the_fermi_level_percent": {"Hf 5d": 20, "Ni 3d": 13, "Pd 4d": 10, "the rest": 57}, "states_at_the_fermi_level_per_eV_per_atom_of_its_element": {"Hf 5d": 0.11, "Ni 3d": 0.069, "Pd 4d": 0.026}}, "structure": {"cell": {"a": 3.891, "c": 3.907}, "sites": [["Hf", "1a", 0, 0, 0], ["Ni", "1c", 0.5, 0.5, 0], ["Pd", "2e", 0, 0.5, 0.5]], "relaxed_in": "r²SCAN", "starting_structure": "a calculated one from the Alexandria database"}, "ground_state": {"method": "r²SCAN", "program": "our DFT code", "energy_above_hull_meV_per_atom": 62, "magnetic_order": "none"}, "notes_on_the_results": {"notes": ["Within 1.5 eV of the Fermi level the density of states, per eV and atom and averaged over about 0.1 eV, is highest (1.79) at +0.45 eV. It stays above half of that from +0.23 to +1.28 eV. Within 1.5 eV of the Fermi level it is lowest (0.037) at −0.45 eV.", "The rest of the states lies in shells that aren't named, such as most elements' outer s, or in no orbital, as between the atoms. At the Fermi level it is so large that the named shells are a poor description. Most metals' empty p shells aren't projected on, so their neighbours' counts and shares take in part of that weight."]}, "run_times": {"this_property": ["Our DFT code, r²SCAN single point with density of states (4 atoms, 9×9×9 k-mesh, 17×17×17 k-mesh for the density of states): 21 s on 4 vCPUs (AMD EPYC)."]}}